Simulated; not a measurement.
{"formula": "Cu7Al3", "space_group": "C2/m", "property": "plasma frequency and Fermi velocity", "method": {"name": "r²SCAN", "program": "The DFT code and BoltzTraP2 26.3.1", "known_error": "In our tests on 28 metals, its plasma frequencies missed the measured ones by 13% in the median and were mostly too high, most of all in the magnets Fe and FeSn, at 1.7 and 2.6 times the measured."}, "notes": ["BoltzTraP2 interpolated the bands from 3455 irreducible k-points. The sums over the Fermi surface are at 300 K, without spin–orbit coupling. The plasma frequency is Drude's, unscreened. All electrons are taken to have one mean free path λ, which isn't calculated. Correlations that make electrons heavier are left out."], "values": {"plasma_frequency_eV": 7.94, "rms_fermi_velocity_1e5_m_per_s": 10.8, "resistivity_times_mean_free_path_1e-16_ohm_m2": 8.69, "lowest_plasma_frequency_eV": 7.49, "highest_plasma_frequency_eV": 8.19, "resistivity_times_mean_free_path_along_best_axis_1e-16_ohm_m2": 8.14, "resistivity_times_mean_free_path_along_worst_axis_1e-16_ohm_m2": 9.52}, "structure": {"cell": {"a": 13.208, "b": 3.75, "c": 5.125, "beta": 105.23}, "sites": [["Cu", "2a", 0, 0, 0], ["Cu", "4i", 0.2007, 0, 0.6086], ["Cu", "4i", 0.3987, 0, 0.1939], ["Cu", "4i", 0.4019, 0, 0.6952], ["Al", "2c", 0, 0, 0.5], ["Al", "4i", 0.1965, 0, 0.1135]], "relaxed_in": "r²SCAN", "starting_structure": "a calculated one from the Alexandria database"}, "ground_state": {"method": "r²SCAN", "program": "dft", "energy_above_hull_meV_per_atom": 25, "magnetic_order": "none"}, "notes_on_the_results": {"notes": ["The plasma frequency is 8.19 eV at 6° from the normal to the ab plane, 8.12 along b and 7.49 at 6° from a, with a root mean square of 7.94. On their own k-mesh, these sums have 0.25 states per eV and atom at the Fermi level.", "The resistivity times λ is 8.14 × 10⁻¹⁶ Ω m² at 3° from the normal to the ab plane, 8.51 along b and 9.52 at 3° from a, with a harmonic mean of 8.69.", "The remaining notes are on the crystal's structure and ground state.", "Another structure of this formula, one built by analogy with a form of Cu₇In₃, in space group P-1, lies 13 meV per atom below the crystal."]}, "run_times": {"this_property": ["r²SCAN single point with band energies, 11 runs (10 atoms, 405 k-points): from 7 s (bands at 176 k-points) to 21 s (bands at 864 k-points) on 16 vCPUs (AMD EPYC), summing to 3.0 min.", "BoltzTraP2, band interpolation and Boltzmann transport, 3 runs (10 atoms, 5 bands): from 18 s (176 irreducible k-points) to 20 s (468 irreducible k-points) on 4 vCPUs, summing to 57 s.", "BoltzTraP2, band interpolation and Boltzmann transport (10 atoms, 5 bands, 3,455 irreducible k-points): 67 s on 32 vCPUs (Intel Xeon).", "Together these used 87 vCPU-minutes."]}}